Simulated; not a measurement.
{"formula": "V2O4(SO4)", "space_group": "Pnma", "property": "relaxed structure and formation energy", "method": {"name": "r²SCAN+rVV10", "program": "dft", "known_error": "On layered crystals in our tests, it missed measured formation enthalpies by 0.08 eV per atom and volumes by 1.9% on average. Its competing phases and elements may have used any of our builds. Put on one zero, their energies agreed within 0.13 meV per atom in nine of ten, but about one magnetic run in fifty ended in another state."}, "notes": ["The hull is built from a list of measured and predicted phases of these elements, in the same method. Most of those were relaxed by a learned potential and then loosely by DFT, which in a few left the potential's cell as it was.", "In our tests the cohesive energies of 22 transition metals missed by 0.4 eV per atom on average, and a compound carries its elements' errors in proportion.", "A label such as O1 counts that element's sites, in the structure's order.", "The formation energy is relative to bcc V, orthorhombic S₈ and O₂ molecules.", "The gap in r²SCAN+rVV10 is typically 20 to 30% too narrow, by our tests."], "caution": "Some of these results are doubtful; see the notes after them.", "values": {"formation_energy_eV_per_atom": -2.004, "energy_above_hull_meV_per_atom": 84, "cohesive_energy_eV_per_atom": 5.25, "band_gap_eV": 1.38, "gap_is_direct": true, "least_direct_gap_eV": 1.38, "density_g_per_cm3": 2.98, "volume_Å3_per_atom": 13.25, "magnetic_order": "none", "dimensions_of_bonding": 3, "is_polar": false, "nearest_neighbours_Å": {"S–O": 1.42, "V–O": 1.62}, "neighbours": {"V": "5 O (4 at 1.62 to 1.82 and 1 at 2.19 Å) [distorted VO₅ trigonal bipyramid]", "S": "4 O (1 at 1.42, 1 at 1.44 and 2 at 1.56 Å)", "O1 and O2": "1 S at 1.42 to 1.44 Å", "O3": "2 V at 1.72 and 1.80 Å (167° apart)", "O4": "1 S at 1.56 Å and 1 V at 1.82 Å (S–O–V 141°)", "O5": "2 V at 1.62 and 2.19 Å (100° apart)"}, "shortest_distances_of_other_pairs_Å": {"V–V": 2.95}, "lowest_mixture_of_other_formulas": [{"formula": "V2O3(SO4)2", "space_group": "P2_1/c", "share_of_atoms": 0.682, "formation_energy_eV_per_atom": -1.893, "structure_is_from": "the Materials Project"}, {"formula": "V2O5", "space_group": "P4/n", "share_of_atoms": 0.318, "formation_energy_eV_per_atom": -2.507, "structure_is_from": "our own calculations"}], "energy_above_that_mixture_meV_per_atom": 84}, "structure": {"cell": {"a": 5.312, "b": 12.616, "c": 8.698}, "sites": [["V", "8d", 0.3339, 0.0442, 0.1196], ["S", "4c", 0.0459, 0.25, 1.003], ["O", "4c", -0.0824, 0.25, 0.86], ["O", "4c", 0.4079, 0.25, 0.3548], ["O", "8d", -0.0687, 0.5358, 0.7678], ["O", "8d", 0.237, 0.1564, 0.0023], ["O", "8d", 0.3248, 0.5634, 0.0186]], "relaxed_in": "r²SCAN+rVV10", "before_relaxation": {"source": "a calculated one from the Materials Project", "space_group": "Pnma", "cell": {"a": 5.902, "b": 13.056, "c": 10.765}, "sites": [["V", "8d", 0.2, 0.0884, 0.1661], ["S", "4c", 0.0285, 0.25, 0.9588], ["O", "4c", 0.0793, 0.25, 0.8296], ["O", "4c", 0.3021, 0.25, 0.4936], ["O", "8d", 0.0309, 0.6232, 0.7353], ["O", "8d", 0.1611, 0.1556, 0.0183], ["O", "8d", 0.1961, 0.5325, 0.1393]]}}, "notes_on_the_results": {"notes": ["DFT reaches this structure both by itself and after a learned potential has taken the relaxation's first steps. No distortion of lower symmetry was looked for, except any that an order of spins or orbitals brings, so the crystal may be unstable against one.", "The crystal's relaxation moved far from the starting structure.", "Through its 5 O, V shares an edge with 1 V, and corners with 2 V (V–O–V 167°) and 1 S. Through its 4 O, S shares corners with 2 V.", "The crystal's strongest bonds, judged by their lengths, formed chains before its relaxation, and now form a three-dimensional network. A bond that joins them, V–O, has shortened from 4.90 to 2.19 Å.", "The V₂O₅ in the mixture lies 13 meV per atom below a measured form, which is in space group Pmmn (COD 2020756).", "No moments survive from a start with parallel spins.", "The band gap is direct, at Γ."]}, "run_times": {"relaxation_and_ground_state": ["The learned potential PET-OMat, first guess at the structure, which DFT may not use (44 atoms): 21 s on 4 vCPUs (Intel Xeon).", "r²SCAN+rVV10 single point, 3 runs (44 atoms): from 20 s (60 k-points) to 33 s (16 k-points, spin-polarised) on 16 vCPUs (Intel Xeon), summing to 76 s.", "r²SCAN+rVV10 relaxation, 4 runs (44 atoms): from 10 s (24 k-points, 2 steps) to 1.7 min (8 k-points, 19 steps) on 16 vCPUs, summing to 3.4 min.", "r²SCAN+rVV10 single point with band energies, 2 runs (44 atoms, 24 k-points): 17 s (bands at 4 k-points) and 18 s (bands at 42 k-points) on 16 vCPUs (Intel Xeon).", "Together these used 85 vCPU-minutes."]}}